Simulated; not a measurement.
{"formula": "Ca4Sn2F", "space_group": "I4/mmm", "property": "relaxed structure and formation energy", "method": {"name": "r²SCAN", "program": "dft", "known_error": "On alloys and other crystals with few anions or none in our tests, it missed measured formation enthalpies by 0.05 eV per atom and volumes by 1.5% on average. Its competing phases and elements may have used any of our builds. Put on one zero, their energies agreed within 0.13 meV per atom in nine of ten, but about one magnetic run in fifty ended in another state."}, "notes": ["A learned potential took the relaxation's first steps, and DFT finished it. No distortion of lower symmetry was looked for, except any that an order of spins or orbitals brings, so the crystal may be unstable against one.", "The values with spin–orbit coupling rest on a further run, with no atom moved. All the others leave it out.", "The hull is built from a list of measured and predicted phases of these elements, in the same method. Most of those were relaxed by a learned potential and then loosely by DFT, which in a few left the potential's cell as it was.", "The states at the Fermi level are averaged over about 0.1 eV.", "A label such as Ca1 counts that element's sites, in the structure's order.", "The formation energy is relative to fcc Ca, grey Sn and F₂ molecules.", "Our list of phases has no other structure of this formula, so none was compared."], "caution": "Some of these results are doubtful; see the notes after them.", "values": {"formation_energy_eV_per_atom": -1.428, "energy_above_hull_meV_per_atom": 89, "cohesive_energy_eV_per_atom": 3.68, "band_gap_eV": 0.0, "states_at_fermi_level_per_eV_per_atom": 0.57, "unenhanced_sommerfeld_coefficient_mJ_per_K2_per_mol_of_atoms": 1.35, "density_g_per_cm3": 3.6, "volume_Å3_per_atom": 27.46, "magnetic_order": "none", "formation_energy_with_spin_orbit_eV_per_atom": -1.43, "band_gap_with_spin_orbit_eV": 0.0, "states_at_fermi_level_with_spin_orbit_per_eV_per_atom": 0.6, "dimensions_of_bonding": 3, "is_polar": false, "nearest_neighbours_Å": {"Ca–F": 2.33, "Ca–Sn": 3.26}, "neighbours": {"Ca1": "2 F at 2.33 Å (180° apart), 4 Ca at 3.30 Å and 4 Sn at 3.31 Å", "Ca2": "1 F at 3.23 Å and 5 Sn (1 at 3.26 and 4 at 3.41 Å)", "Sn": "9 Ca (1 at 3.26, 4 at 3.31 and 4 at 3.41 Å)", "F": "6 Ca (4 at 2.33 and 2 at 3.23 Å) [FCa₄ square]"}, "lowest_mixture_of_other_formulas": [{"formula": "Ca2Sn", "space_group": "Pnma", "share_of_atoms": 0.429, "formation_energy_eV_per_atom": -0.766, "structure_is_from": "the Materials Project"}, {"formula": "Ca5Sn3F", "space_group": "I4/mcm", "share_of_atoms": 0.429, "formation_energy_eV_per_atom": -1.358, "structure_is_by_analogy": true}, {"formula": "CaF2", "space_group": "Fm-3m", "share_of_atoms": 0.143, "formation_energy_eV_per_atom": -4.245, "structure_is_from": "the Materials Project"}], "energy_above_that_mixture_meV_per_atom": 89}, "structure": {"cell": {"a": 4.664, "c": 17.672}, "sites": [["Ca", "4c", 0, 0.5, 0], ["Ca", "4e", 0, 0, 0.1826], ["Sn", "4e", 0, 0, 0.367], ["F", "2a", 0, 0, 0]], "relaxed_in": "r²SCAN", "before_relaxation": {"source": "a calculated one from the Alexandria database", "space_group": "I4/mmm", "cell": {"a": 4.707, "c": 17.696}, "sites": [["Ca", "4c", 0, 0.5, 0], ["Ca", "4e", 0, 0, 0.1824], ["Sn", "4e", 0, 0, 0.3667], ["F", "2a", 0, 0, 0]]}}, "notes_on_the_results": {"notes": ["In a separate calculation of its elastic constants at 0 K, a strain lowered the structure's energy, so it came out mechanically unstable. These values are for it undistorted.", "No lower state came from starting with parallel or opposed spins."]}, "run_times": {"relaxation_and_ground_state": ["The learned potential PET-MAD, first guess at the structure, which DFT may not use (7 atoms): 9 s on 4 vCPUs (AMD EPYC).", "r²SCAN single point, 9 runs: from 9 s (7 atoms, 243 k-points, light settings) to 58 s (7 atoms, 243 k-points, spin-polarised, light settings) on 4 vCPUs (Intel Xeon), summing to 4.0 min.", "r²SCAN single point, 2 runs (14 atoms, 100 k-points, spin-polarised, light settings): 15 to 17 s each on 16 vCPUs (Intel Xeon).", "r²SCAN relaxation (7 atoms, 243 k-points, 5 steps): 25 s on 4 vCPUs (Intel Xeon).", "r²SCAN relaxation (7 atoms, 512 k-points, 4 steps): 17 s on 16 vCPUs (Intel Xeon).", "r²SCAN single point with band energies (7 atoms, 243 k-points, bands at 127 k-points): 43 s on 4 vCPUs (Intel Xeon).", "r²SCAN single point with density of states (7 atoms, 147 k-points, 1,176-point k-mesh for the density of states): 42 s on 4 vCPUs (Intel Xeon).", "r²SCAN+SOC single point with density of states (7 atoms, 147 k-points, 1,176-point k-mesh for the density of states): 20 s on 16 vCPUs (Intel Xeon).", "Together these used 42 vCPU-minutes."]}}